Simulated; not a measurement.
{"formula": "Na8Mn4O11", "space_group": "P1", "property": "magnetic ground state among collinear orders", "method": {"name": "r²SCAN+U (U = 1.7 eV on Mn)", "program": "dft", "known_error": "On oxides and halides with a U in our tests, it told rightly whether a magnet has a net moment or is an antiferromagnet in 158 of 184, missed measured ordered moments by 0.3 μB on average, and gave an order to 10 of 11 that really have none. Its competing phases and elements may have used any of our builds. Put on one zero, their energies agreed within 0.13 meV per atom in nine of ten, but about one magnetic run in fifty ended in another state."}, "notes": ["The moments are spins alone, and a site's is that within a sphere whose radius is about 0.4 of its atom's shortest bond.", "A label such as Mn1 counts that element's sites, in the structure's order.", "In our tests on oxides, the gap in r²SCAN with a U missed measured ones by 0.5 eV on average, and was about as often too wide as too narrow."], "caution": "Some of these results are doubtful; see the notes after them.", "structure": {"cell": {"a": 5.295, "b": 5.629, "c": 9.129, "alpha": 72.16, "beta": 85.23, "gamma": 80.51}, "sites": [["Na", "1a", 0, 0, 0], ["Na", "1a", 0.0039, 0.4237, 0.6285], ["Na", "1a", 0.0096, 0.7215, 0.3127], ["Na", "1a", 0.2514, 0.466, 0.0566], ["Na", "1a", 0.4851, 0.8884, 0.1411], ["Na", "1a", 0.5229, 0.5583, 0.4778], ["Na", "1a", 0.5534, 0.1945, 0.8031], ["Na", "1a", 0.7613, 0.972, 0.5609], ["Mn", "1a", 0.2618, 0.1478, 0.3926], ["Mn", "1a", 0.2689, 0.8307, 0.7207], ["Mn", "1a", 0.7315, 0.6252, 0.9044], ["Mn", "1a", 0.755, 0.299, 0.2287], ["O", "1a", 0.0988, 0.1177, 0.2111], ["O", "1a", 0.1751, 0.8193, 0.5218], ["O", "1a", 0.3547, 0.1769, 0.5822], ["O", "1a", 0.3794, 0.845, 0.9097], ["O", "1a", 0.4115, 0.4482, 0.2774], ["O", "1a", 0.6024, 0.9987, 0.338], ["O", "1a", 0.6056, 0.6, 0.7179], ["O", "1a", 0.6643, 0.289, 0.027], ["O", "1a", 0.8417, 0.6204, 0.1019], ["O", "1a", 0.9131, 0.3277, 0.4078], ["O", "1a", 0.9167, 0.8992, 0.7916]], "relaxed_in": "r²SCAN+U (U = 1.7 eV on Mn)", "starting_structure": "a calculated one from the Open Quantum Materials Database"}, "values": {"magnetic_order": "ferrimagnetic", "kind_of_order_is_decided_in_this_method": true, "net_moment_μB_per_formula_unit": 0.0, "site_moments_μB": {"Mn1": 2.67, "Mn2": -3.21, "Mn3": 3.21, "Mn4": -2.69, "O3": -0.08, "O4": 0.1}, "list_of_orders": [{"order": "spins opposed in all of the Mn2–Mn3 pairs at 2.96 Å, all of the Mn1–Mn2 pairs at 2.98 Å, all of the Mn1–Mn4 pairs at 3.01 Å and none of the Mn3–Mn4 pairs at 5.51 Å", "energy_meV_per_magnetic_atom": -27}, {"order": "the ground state's order (spins opposed in all of the Mn2–Mn3 pairs at 2.96 Å, all of the Mn1–Mn2 pairs at 2.98 Å, all of the Mn1–Mn4 pairs at 3.01 Å and all of the Mn3–Mn4 pairs at 5.51 Å)", "energy_meV_per_magnetic_atom": -27}, {"order": "spins opposed in all of the Mn2–Mn3 pairs at 2.96 Å, all of the Mn1–Mn2 pairs at 2.98 Å, none of the Mn1–Mn4 pairs at 3.01 Å and all of the Mn3–Mn4 pairs at 5.51 Å", "energy_meV_per_magnetic_atom": -24}, {"order": "parallel spins", "energy_meV_per_magnetic_atom": 0}]}, "ground_state": {"method": "r²SCAN+U", "program": "dft", "energy_above_hull_meV_per_atom": 20}, "notes_on_the_results": {"notes": ["By their coarse meshes of k-points, the list's energies can be several meV off.", "Its opposed Mn moments are equal, as in an antiferromagnet, and it counts as ferrimagnetic only because no symmetry relates their sites. Spins are opposed in all of the Mn2–Mn3 pairs at 2.95 Å and in all of the Mn3–Mn4 pairs at 2.97 Å.", "This is the lowest state found from 36 collinear starts. The list's distances and energies, per Mn, are from rougher runs with fewer k-points, on the structure relaxed from parallel spins. With the two compared states relaxed and with the full k-points, this state lies 29 meV per Mn below parallel spins. The list leaves out further states, from −24 up.", "The electrons with a U may settle in several states, and this is the lowest that a search found in this cell."]}}